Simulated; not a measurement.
{"formula": "Hf4NbN5", "space_group": "I4/m", "property": "orbital make-up of the electronic states", "method": {"name": "r²SCAN, with Löwdin's projections of the states", "program": "our DFT code", "known_error": "In our tests on 61 crystals, our DFT code and VASP agreed within 0.05 eV on a centre and 1 point on a share nine times in ten, but another choice of orbitals often changes a share by 10 to 60% of itself, and typically moves a centre by 0.1 eV, or by 0.3 for an early metal's d and 0.7 for a metal's p."}, "notes": ["Our DFT code projects the states on free atoms' orbitals, made orthogonal by Löwdin's method, and our own script averages over energy, so counts and shares are approximate.", "A shell's centre is the mean energy of the middle 80% of its filled states, over all its element's atoms, and its marks are the means around their 10% and 90% points. Its count includes its share of the bonds, so a formally empty shell has one too.", "What a shell has below the lowest energy that is counted, as in the 2s bands of N, O and F, is left out, so its count can be short.", "Energies are from the Fermi level, and states are counted down to −12 eV. A shell may have gaps between its marks, so its centre is a mean and needn't be a level. Weight in a distant band can pull a mark far out, and the centre too.", "Densities of states are of both spins, and are converged to about 5%, except beside narrow peaks and in dips. Those at the Fermi level are averaged over about 0.1 eV, so beside a steep edge they take in its tail.", "The rest of the states lies in shells that aren't named, such as most elements' outer s, or in no orbital, as between the atoms. Most metals' empty p shells aren't projected on, so their neighbours' counts and shares take in part of that weight.", "These states are calculated without spin–orbit coupling, which would split Hf 5d."], "structure": {"cell": {"a": 7.131, "c": 4.502}, "sites": [["Hf", "8h", 0.2002, 0.3919, 0], ["Nb", "2a", 0, 0, 0], ["N", "2b", 0, 0, 0.5], ["N", "8h", 0.1015, 0.6907, 0]], "relaxed_in": "r²SCAN", "starting_structure": "a calculated one from the Alexandria database"}, "values": {"filled_shells": {"Hf 5d": {"electrons_per_atom": 2.3, "centre_eV": -5.03, "lower_mark_eV": -7.7, "upper_mark_eV": -0.8}, "Nb 4d": {"electrons_per_atom": 3.7, "centre_eV": -3.53, "lower_mark_eV": -7.1, "upper_mark_eV": -0.5}, "N 2p": {"electrons_per_atom": 4.1, "centre_eV": -5.96, "lower_mark_eV": -7.7, "upper_mark_eV": -3.9}}, "states_at_the_fermi_level_per_eV_per_atom": 0.22, "mean_states_per_eV_per_atom_in_ranges_from_the_fermi_level": {"−1.5 to 0 eV": 0.26, "−0.3 to 0 eV": 0.23, "0 to 0.3 eV": 0.25, "0 to 1.5 eV": 0.35}, "shares_at_the_fermi_level_percent": {"Hf 5d": 51, "Nb 4d": 28, "N 2p": 17, "the rest": 4}, "states_at_the_fermi_level_per_eV_per_atom_of_its_element": {"Hf 5d": 0.28, "Nb 4d": 0.63, "N 2p": 0.075}}, "ground_state": {"method": "r²SCAN", "program": "our DFT code", "energy_above_hull_meV_per_atom": 47, "magnetic_order": "none"}, "notes_on_the_results": {"notes": ["Within 1.5 eV of the Fermi level the density of states, per eV and atom and averaged over about 0.1 eV, is highest (0.51) at +0.85 eV. Within 1.5 eV of the Fermi level it is lowest (0.19) at the lower end of that range."]}, "run_times": {"this_property": ["Our DFT code, r²SCAN single point with density of states (10 atoms, 9×9×9 k-mesh, 17×17×17 k-mesh for the density of states): 33 s on 16 vCPUs (AMD EPYC)."]}}